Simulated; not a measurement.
{"formula": "CeTiO4", "space_group": "P2/c", "property": "refractive index and optical absorption", "method": {"name": "r²SCAN by independent particles, moved to HSE06's gap, without excitons, local fields, phonons or spin–orbit coupling", "program": "dft", "known_error": "In our tests on 54 crystals with direct gaps over 1.2 eV, it missed the refractive index measured below the gap by 3% on average, while Abbe numbers were about a quarter too high, and absorption near the edge was often only half the measured."}, "notes": ["r²SCAN misplaces the f levels of Ce, so the transitions from or to them are unreliable.", "The onsets share the error of HSE06's gap. In our three tests on gaps that end in an empty f level, HSE06 without spin–orbit coupling lay 0 to 1.1 eV above the measured optical gap.", "Coordinates of k are in the reciprocal axes of the conventional cell.", "The remaining notes are on the crystal's structure and ground state.", "The gap in r²SCAN is typically 20 to 30% too narrow, by our tests."], "caution": "Some of these results are doubtful; see the notes after them.", "structure": {"cell": {"a": 5.06, "b": 5.446, "c": 5.286, "beta": 98.13}, "sites": [["Ce", "2e", 0, 0.2351, 0.25], ["Ti", "2f", 0.5, 0.6804, 0.25], ["O", "4g", 0.249, 0.0912, 0.6057], ["O", "4g", 0.2685, 0.4375, 0.9942]], "relaxed_in": "r²SCAN", "starting_structure": "a calculated one from the Alexandria database"}, "values": {"refractive_index_at_long_wavelengths": 2.39, "electronic_permittivity": 5.69, "refractive_index_at_589_nm": 2.52, "refractive_index_at_589_nm_by_polarisation": {"at 28° from c": 2.46, "along b": 2.48, "at 36° from a": 2.61}, "birefringence_at_long_wavelengths": 0.135, "birefringence_at_589_nm": 0.151, "abbe_number": 13, "onset_of_direct_absorption_at_1_per_μm_eV": 3.45, "onset_above_band_gap_eV": 0.18, "onset_of_direct_absorption_at_10_per_μm_eV": 3.58, "direct_absorption_at_589_nm_per_μm": 0, "efficiency_of_an_ideal_solar_cell_0.5_μm_thick_by_direct_absorption_percent": 1.4}, "ground_state": {"method": "r²SCAN", "program": "dft", "energy_above_hull_meV_per_atom": 28, "magnetic_order": "none"}, "notes_on_the_results": {"notes": ["Every transition is moved up by 1.38 eV, which makes the least direct gap 3.43 eV, as in HSE06. The band gap in HSE06 is 3.27 eV, and without phonons nothing is absorbed between the two.", "The transition across r²SCAN's least direct gap, at a point near k = (0.39, 0.5, −0.26), is weak: its Kane energy 2|p|²/m is 0.02 eV, as a mean over polarisations. The first transition at that point whose mean Kane energy is 1 eV or more lies 2.88 eV higher.", "The polarisations' onsets lie close together: their spread, from where one reaches 1 per μm to where all do, is 0.04 eV.", "Up to 10 eV, the mean ε₂, smoothed by 0.1 eV, has peaks of 7.6 at 4.1 eV, 6.2 at 6.3 eV and 5.4 at 8.6 eV.", "Spin–orbit coupling, which is left out, narrows the band gap by 0.08 eV, and may move the onsets by as much."]}, "run_times": {"this_property": ["HSE06 single point with band energies (12 atoms, 72 k-points, bands at 7 k-points): 1.7 min on 16 vCPUs (AMD EPYC).", "r²SCAN single point with independent-particle optics (12 atoms, 126 k-points, 116 bands, k·p interpolation between the k-points): 1.7 min on 4 vCPUs (Intel Xeon).", "r²SCAN single point with independent-particle optics (12 atoms, 126 k-points, 1 k-point for the optics, 51 empty bands): 30 s on 4 vCPUs (Intel Xeon).", "Together these used 37 vCPU-minutes."]}}